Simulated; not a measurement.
{"formula": "Ba6Sb2AsTe", "space_group": "P2_1/c", "property": "Mössbauer parameters", "of": {"nucleus": "121Sb"}, "method": {"name": "r²SCAN+rVV10", "program": "dft", "known_error": "In our tests its isomer shifts missed 16 measured ones by 0.5 mm/s on average, and its quadrupole couplings missed 83 measured ones of various elements, three of them Sb's, by 10% in the median."}, "notes": ["The parameters are for atoms at rest. Velocities are for the γ ray of 37.13 keV. The coupling is eQVzz, for the ground level's tabulated quadrupole moment Q of −543 mb (Stone, IAEA, INDC(NDS)-0833, 2021).", "The hyperfine field rests on the calculated magnetic order, leaves out its orbital and dipolar parts, and isn't given as a value. At Sb in Pd₂MnSb it was 15% too large (Phys. Rev. C 13, OSTI 7362589).", "The isomer shift is against InSb, from the density at the nucleus by a straight line that is fitted to the measured shifts of 16 sites. In our tests that line put InSb itself at +0.47 mm/s, and not at zero. How well it ranks similar crystals hasn't been tested.", "Spin–orbit coupling is left out, which can move the gradients at and beside Sb and Te. In our tests it moved some heavy elements' by next to nothing, and Bi's in Bi₂Se₃ by over half.", "The gradients are those of the magnetic state, whose order, uneven filling of the orbitals or slight distortion can give a site a gradient or an asymmetry that the structure's symmetry forbids.", "Where the asymmetry is near 1, the signs and Vzz's axis say little."], "caution": "The crystal's structure or ground state is in some doubt; see the notes after the results.", "structure": {"cell": {"a": 8.199, "b": 9.239, "c": 14.372, "beta": 124.17}, "sites": [["Ba", "4e", 0.0871, 0.0647, 0.2414], ["Ba", "4e", 0.2399, 0.6966, 0.0735], ["Ba", "4e", 0.389, 0.1768, 0.0733], ["Sb", "4e", 0.2934, 0.0996, 0.7487], ["As", "2a", 0, 0, 0], ["Te", "2d", 0.5, 0, 0.5]], "relaxed_in": "r²SCAN+rVV10", "starting_structure": "a calculated one from the Alexandria database"}, "values": {"sites": {"Sb": {"isomer_shift_mm_per_s": 0.88, "quadrupole_coupling_mm_per_s": -2.91, "Vzz_1e21_V_per_m2": 6.63, "asymmetry": 0.94, "Vzz_axis": "at 89° to its shortest bond (to Ba)", "contact_hyperfine_field_T": null}}}, "ground_state": {"method": "r²SCAN+rVV10", "program": "dft", "energy_above_hull_meV_per_atom": 108, "magnetic_order": "ferromagnetic", "kind_of_order_is_decided_in_this_method": false}, "notes_on_the_results": {"notes": ["At Sb the calculation gives a contact hyperfine field of +3.7 T, counted as positive along the crystal's net spin moment.", "By Löwdin's projections, Sb's valence shell holds 1.58 s and 4.02 p electrons, of which the p orbital along the axis of Vzz holds 1.33 electrons, and the two across it 1.34 each on average. These counts move charge from anions to cations, so they compare only between sites with like neighbours, and to about 0.03 electron. In our tests an imbalance of under 0.2 electron followed the gradient poorly. In a few test crystals an s electron was worth about −19 mm/s of shift, and a p electron +1.", "The remaining notes are on the crystal's structure and ground state.", "The magnetic order is undecided, since a rougher run with opposed spins, which are slight within the atomic spheres, ended near or below parallel spins and wasn't followed up. DFT often gives a metal weak moments that the real one lacks, so this one's may not be real."]}, "run_times": {"this_property": ["r²SCAN+rVV10 single point with electric field gradients, 2 runs (20 atoms, spin-polarised): 2.6 min (96 k-points) and 5.4 min (240 k-points) on 16 vCPUs (Intel Xeon).", "r²SCAN+rVV10 single point (20 atoms, 96 k-points, spin-polarised): 4.3 min on 16 vCPUs (Intel Xeon).", "Together these used 3.3 vCPU-hours."]}}